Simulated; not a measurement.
{"formula": "TlNpSn2Cl8", "space_group": "P-1", "property": "Bader charges", "method": {"name": "r²SCAN+U (U = 1 eV on Np), with Bader's analysis of the density", "program": "our DFT code", "known_error": "In our tests on over 100 crystals, our DFT code's and VASP's mean charges of an element differed by 0.01 e in the median, and by about 0.3 e at most, in perchlorates, where our DFT code's match a calculation with all the electrons."}, "notes": ["A Bader charge is not an oxidation state: in a salt it's usually smaller, and in an alloy it also counts how the atoms share the space.", "Our own script averages the atoms' charges, and gives any maximum of the density on a bond between two like atoms of a non-metal or metalloid to those atoms.", "The values leave out spin–orbit coupling.", "The remaining notes are on the crystal's structure and ground state.", "The ground state's moments on neptunium are the spins alone, without the orbital moments that spin–orbit coupling brings. The real moments on neptunium, and their order, may be quite different, or they may vanish.", "With spin–orbit coupling a gap in r²SCAN+U is usually too narrow, so it needn't be nearer the real one than the gap without.", "r²SCAN+U can choose the wrong magnetic order, or give one to a crystal that really has none."], "caution": "The crystal's structure or ground state is in some doubt; see the notes after the results.", "values": {"mean_charges_e": {"Tl": 0.79, "Np": 2.13, "Sn": 1.35, "Cl": -0.7}, "mean_basin_volumes_Å3": {"Tl": 33.5, "Np": 21.5, "Sn": 25.9, "Cl": 34.0}}, "structure": {"cell": {"a": 6.305, "b": 6.744, "c": 9.25, "alpha": 85.27, "beta": 87.44, "gamma": 89.52}, "sites": [["Tl", "1a", 0, 0, 0], ["Np", "1b", 0, 0, 0.5], ["Sn", "2i", 0.5124, 0.4994, 0.2454], ["Cl", "2i", 0.227, 0.8268, 0.2834], ["Cl", "2i", 0.2596, 0.3346, 0.4613], ["Cl", "2i", 0.2667, 0.8683, 0.7177], ["Cl", "2i", 0.2635, 0.378, 0.0667]], "relaxed_in": "r²SCAN+U (U = 1 eV on Np)", "starting_structure": "a calculated one from the Alexandria database"}, "ground_state": {"method": "r²SCAN+U", "program": "our DFT code", "energy_above_hull_meV_per_atom": 59, "magnetic_order": "ferromagnetic", "kind_of_order_is_decided_in_this_method": false}, "notes_on_the_results": {"notes": ["The basins leave out 3% of the cell, where the density is under 0.001 electrons per bohr³.", "The remaining notes are on the crystal's structure and ground state.", "The magnetic order is undecided, since the lowest states are too close to rank with confidence."]}, "run_times": {"this_property": ["Our DFT code, r²SCAN+U single point with Bader charges (12 atoms, 96 k-points, spin-polarised): 1.8 min on 16 vCPUs (Intel Xeon)."]}}